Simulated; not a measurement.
{"formula": "ScCoC", "space_group": "P4_2/mmc", "property": "magnetic ground state among collinear orders", "method": {"name": "r²SCAN", "program": "dft", "known_error": "On metals of V to Ni other than oxides and halides in our tests, it told rightly whether a magnet has a net moment or is an antiferromagnet in 82 of 96, made strong magnets' net moments 14% too large on average, and gave moments to 13 of 22 that have no magnetic order. Its competing phases and elements may have used any of our builds. Put on one zero, their energies agreed within 0.13 meV per atom in nine of ten, but about one magnetic run in fifty ended in another state."}, "notes": ["The moments are spins alone, and a site's is that within a sphere whose radius is about 0.4 of its atom's shortest bond.", "r²SCAN puts the magnetic metals Cr, Fe and Co too low in energy beside many of their compounds, so one that has been made can seem unstable, most of all where that element is among its competing phases.", "Plain r²SCAN's moments in the antiferromagnetic metals that we tested were about right where the measured ones are large, but 1 to 2 μB too high where those are about 2 μB or less. Plain r²SCAN also gives moments, small or large, to many metals that have no magnetic order."], "caution": "Some of these results are doubtful; see the notes after them.", "values": {"magnetic_order": "antiferromagnetic", "kind_of_order_is_decided_in_this_method": true, "net_moment_μB_per_formula_unit": 0.0, "site_moments_μB": {"Co": [1.24, -1.24]}, "list_of_orders": [{"order": "the ground state's order (spins opposed in none of the Co–Co pairs at 3.09 Å, all of the bridged Co–Co pairs at 3.55 Å and all of the other Co–Co pairs at 3.55 Å)", "energy_meV_per_magnetic_atom": -46}, {"order": "spins opposed in half of the Co–Co pairs at 3.09 Å, all of the bridged Co–Co pairs at 3.55 Å and all of the other Co–Co pairs at 3.55 Å", "energy_meV_per_magnetic_atom": -36}, {"order": "spins opposed in all of the Co–Co pairs at 3.09 Å, all of the bridged Co–Co pairs at 3.55 Å and all of the other Co–Co pairs at 3.55 Å", "energy_meV_per_magnetic_atom": -24}, {"order": "parallel spins", "energy_meV_per_magnetic_atom": 0}]}, "structure": {"cell": {"a": 3.555, "c": 6.178}, "sites": [["Sc", "2e", 0, 0, 0.25], ["Co", "2b", 0.5, 0.5, 0], ["C", "2c", 0, 0.5, 0]], "relaxed_in": "r²SCAN", "starting_structure": "a guess, made by putting other elements into another crystal's structure, and relaxing or resizing it with learned potentials"}, "ground_state": {"method": "r²SCAN", "program": "dft", "energy_above_hull_meV_per_atom": 42}, "notes_on_the_results": {"notes": ["By their coarse meshes of k-points, the list's energies can be several meV off.", "Spins are parallel out to 3.09 Å, and opposed in all of the Co–Co pairs at 3.56 Å and in all at 4.71 Å. The spins form alternating (110) layers, 2.5 Å apart.", "This is the lowest state found from ten collinear starts. The list's distances and energies, per Co, are from rougher runs with fewer k-points, on the structure relaxed from parallel spins. With the two compared states relaxed and with the full k-points, this state lies 46 meV per Co below parallel spins. The list leaves out further states, from −8.3 up."]}}